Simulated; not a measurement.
{"formula": "Bi10O12(SeO4)3", "space_group": "C2", "property": "point defect", "of": {"defect": "Cl on O's site", "site": ["O", "4c", 0.2235, 0.2758, 0.3129]}, "method": {"name": "r²SCAN supercell at one k-point, searched from several starting structures in PBEsol, corrected for its size, and set against HSE06's band edges", "program": "VASP 6.6.1, with our DFT code for the band edges and the permittivity, and pydefect 0.10.1 for the correction"}, "notes": ["Charges from +1 to −1 were calculated, in a supercell of 74 atoms whose images lie 10.2 Å apart. There, at one mean-value k-point, away from Γ, VASP relaxed 13 defect structures with PBEsol, and then, with r²SCAN, the best at each charge that the defect held. A relaxation stops, often at its first step in the second functional, once it is predicted to gain under 4 meV more in the first or 8 meV in the second, and that gain is counted. One that runs out of steps may have up to 50 meV left. The size correction (after Kumagai and Oba) uses a static permittivity of 20 to 44 by axis. Of three sites it is on the one that is lowest at a charge of +1, by 0.97 and 1.04 eV in PBEsol. Its other charges were started only there, and on another site its levels may differ. Of the 13 sites that O has, only three were calculated.", "The band edges are HSE06's, by our DFT code, 3.9 eV apart. Aligned by the mean electrostatic potential, HSE06's valence-band top lies 0.51 eV below r²SCAN's, and its conduction-band bottom 0.29 eV above r²SCAN's, whose gap is 3.10 eV with the supercell's settings. These values leave out spin–orbit coupling, which narrows the ground state's gap by 0.28 eV. Unless it is said below, a deep level stays put while those edges move, so its depth changes by that edge's shift.", "Only the nearest neighbours are listed, so longer bonds may be left out.", "The remaining notes are on the crystal's structure and ground state.", "With spin–orbit coupling a gap in r²SCAN is usually too narrow, so it needn't be nearer the real one than the gap without."], "caution": "Some of these results are doubtful; see the notes after them.", "values": {"stable_charges": null, "transition_levels": null, "formation_energy_with_fermi_level_at_valence_band_top_eV": null, "formation_energy_with_fermi_level_in_mid_gap_eV": null}, "structure": {"cell": {"a": 23.791, "b": 5.706, "c": 8.502, "beta": 97}, "sites": [["Bi", "4c", 0.0347, 0, 0.3156], ["Bi", "4c", 0.077, 0.4985, 0.5877], ["Bi", "4c", 0.1463, 0.4959, 0.2398], ["Bi", "4c", 0.1933, 0.9236, 0.5443], ["Bi", "4c", 0.2412, 0.4961, 0.8152], ["Se", "2a", 0, 0.4875, 0], ["Se", "4c", 0.1304, 0.9728, 0.9177], ["O", "2b", 0, 0.2064, 0.5], ["O", "2b", 0, 0.7231, 0.5], ["O", "4c", 0.0201, 0.3278, 0.8553], ["O", "4c", 0.0526, 0.6543, 0.079], ["O", "4c", 0.0798, 0.9031, 0.7759], ["O", "4c", 0.1007, 0.274, 0.3942], ["O", "4c", 0.1077, 0.7578, 0.4154], ["O", "4c", 0.1127, 0.0972, 0.0794], ["O", "4c", 0.1686, 0.7366, 0.9735], ["O", "4c", 0.1739, 0.1518, 0.8371], ["O", "4c", 0.1771, 0.5726, 0.6336], ["O", "4c", 0.2207, 0.7593, 0.3395], ["O", "4c", 0.2235, 0.2758, 0.3129]], "relaxed_in": "r²SCAN", "starting_structure": "a guess, made by putting other elements into another crystal's structure, and relaxing or resizing it with learned potentials"}, "ground_state": {"method": "r²SCAN", "program": "our DFT code", "energy_above_hull_meV_per_atom": 0, "magnetic_order": "none"}, "notes_on_the_results": {"notes": ["The defect's levels aren't settled, since at a charge of 0 and −1 the whole cell rearranged. Started from the same rearrangement, the perfect supercell gains nothing that matters in PBEsol, so the rearrangement is the defect's own, and reaches too far for this cell.", "The study goes on without counting those runs of the defect, so none of the numbers below is settled. That leaves no calculated state at a charge of 0 and −1, though one there may be stable. It may lie far lower, so any formation energy below may be far too high, and any charge beyond those that were calculated is a guess. As the Fermi level rises through the gap, the defect's charge goes from +1 to 0. (+1/0) isn't settled: at a charge of 0, the search for a trapped electron found only one that has at most a quarter of its orbital on any one atom, and whose depth this method can't give. Such a carrier can still be a small polaron that one atom shares with its neighbours. By r²SCAN or r²SCAN+rVV10, with the self-interaction taken out, most that we examined had over two thirds of their orbital on seven atoms. It isn't known whether the defect can turn negative.", "At a charge of +1, it has 2 Bi at 2.58 to 2.71 Å and 3 O at 2.83 to 3.14 Å, where O had 3 Bi at 2.16 to 2.35 Å and 2 O at 2.62 to 2.77 Å (of which 1 Bi is now 3.18 Å away), and lies 1.0 Å off the site.", "Formation energy, not settled: 1.77 eV with the Fermi level in mid-gap (−0.18 eV at the valence-band top and 3.71 eV or less at the conduction-band bottom), with chemical potentials, counted from the elements at 0 K, of −1.44 eV for Cl and −0.62 eV for O, in equilibrium with solid Bi₁₄O₂₀(SeO₄) (structure by analogy), solid Bi₂₄O₃₁Cl₁₀ from the Materials Project and solid Bi₂O₂(SeO₃) from the Materials Project. By these energies the crystal can't form from O₂ at 1000 K and 1 bar (−1.10 eV for O), so the growth that needs the least of that gas is taken, whether or not it is the best. Where the energy is below zero, the defect would form until it had moved the Fermi level.", "At a charge of 0 and −1 at least one starting structure didn't settle, or rearranged the whole cell, and is left out.", "These further numbers aren't settled. States at a charge of 0 and −1 aren't counted, since the whole cell rearranged. If they are counted, then by r²SCAN's own states, at +1, 0 and −1, (+1/−1) lies 1.72 eV above the valence-band top, the metastable (+1/0) lies 1.48 eV below the conduction-band bottom and the uncounted state at a charge of 0 misses being stable by 0.71 eV. The formation energy in mid-gap is then 1.30 eV, under the conditions of growth that favour the defect most. At a charge of 0 the search for a trapped electron found one that is bound by 1.53 eV, but only 23% of it lies on its leading atom. The distortion that traps the electron costs 1.55 eV, so that its light would peak at 0.83 eV.", "The remaining notes are on the crystal's structure and ground state.", "The ground state's band edges weren't searched for again with spin–orbit coupling, so its gap with that may be too wide.", "Without spin–orbit coupling, a wide gap in r²SCAN of an oxide of Bi is typically within about 10% of the measured edge of absorption."], "on_the_method": {"known_error": "Twenty donors' levels were 0.15 eV from measured ones on average, but the seven deeper than 0.1 eV were 0.4 off and the worst 1.4; formation energies were 0.5 eV off for Schottky and Frenkel pairs, nearly all in halides, and a like calculation of neutral oxygen vacancies was 0.8 eV off."}}, "run_times": {"this_property": ["Our DFT code, r²SCAN single point, 2 runs (37 atoms): 15 s (25 k-points) and 37 s (80 k-points) on 16 vCPUs (AMD EPYC).", "Our DFT code, HSE06 single point with band energies (37 atoms, 15 k-points, bands at 6 k-points): 19 min on 16 vCPUs (Intel Xeon).", "Our DFT code, r²SCAN single point with band energies (37 atoms, 36 k-points, bands at 4 k-points): 30 s on 16 vCPUs (Intel Xeon).", "Our DFT code, r²SCAN DFPT Γ-point phonons, permittivity and Born charges with their ground state (37 atoms, 25 k-points, further k-points of its own for the field's response): 4.6 min on 16 vCPUs (AMD EPYC).", "Our DFT code, r²SCAN DFPT Γ-point phonons with their ground state (37 atoms, 80 k-points): 14 min on 16 vCPUs (AMD EPYC).", "pydefect, finite-size charge corrections, 20 runs: 2 to 3 s each on 4 vCPUs, summing to 43 s.", "Its runs, timed or not, include those on the perfect crystal, and any on an element, but not those behind its hull of competing phases."]}}